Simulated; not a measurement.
{"formula": "Ba2UTiS6", "space_group": "C2/m", "property": "band gap", "method": {"name": "HSE06, without phonons or spin–orbit coupling", "program": "dft", "known_error": "We have no test on such magnets, and in our tests on four magnetic dioxides of actinides HSE06 missed the measured gap by 0.3 eV on average."}, "notes": ["The least direct gap is taken within one spin.", "HSE06's band edges were sought on its k-mesh, at points where the ground state's bands lie at or near their edges, and where its own levels pointed to a narrower gap. So a place that symmetry doesn't fix is usually taken from those bands, and is only rough.", "HSE06 can hold up moments and open a false gap in a compound that is really a metal, as many with one d electron or a mixed valence are.", "HSE06 with spin–orbit coupling isn't set up here for magnets.", "Spin–orbit coupling, which is left out, splits a partly filled f shell, and may change this gap markedly.", "Coordinates of k are in the reciprocal axes of the conventional cell.", "The remaining notes are on the crystal's structure and ground state.", "A partly filled 5f shell has several states in r²SCAN, and a calculation can end in one that is up to 0.1 eV per atom above the lowest, with another gap and another ranking of the magnetic orders.", "The ground state's moments on uranium are the spins alone, without the orbital moments that spin–orbit coupling brings. The real moments on uranium, and their order, may be quite different, or they may vanish.", "r²SCAN puts the filled 5f levels of uranium too high and the empty ones too low, which can close a gap, and then makes its magnetic order unreliable.", "Without a U, r²SCAN+rVV10 can turn an insulating sulfide or selenide with moments into a metal, as r²SCAN did GaV₄S₈ in our tests, though most such metals had no gap in HSE06 either.", "r²SCAN+rVV10 can give a metal moments that are too large, or that the real one lacks, and can choose the wrong order."], "structure": {"cell": {"a": 12.164, "b": 7.008, "c": 7.139, "beta": 125.65}, "sites": [["Ba", "4i", 0.2484, 0, 0.7441], ["U", "2a", 0, 0, 0], ["Ti", "2d", 0, 0.5, 0.5], ["S", "4i", 0.2587, 0, 0.1952], ["S", "8j", 0.0338, 0.257, 0.2925]], "relaxed_in": "r²SCAN+rVV10", "starting_structure": "a calculated one from the Alexandria database"}, "values": {"band_gap_eV": 0.83, "gap_type": "indirect", "valence_top_at": "near k = (0.06, 0.43, −0.51)", "conduction_bottom_at": "zone-boundary point k = (0, 0, 0.5)", "least_direct_gap_eV": 1.07, "least_direct_gap_at": "near k = (0.06, 0.43, −0.51)", "band_gap_with_spin_orbit_eV": null}, "ground_state": {"method": "r²SCAN+rVV10", "program": "dft", "energy_above_hull_meV_per_atom": 30, "band_gap_eV": 0.0, "band_gap_with_spin_orbit_eV": 0.0, "magnetic_order": "ferromagnetic"}, "notes_on_the_results": {"notes": ["Both edges belong to the majority spin.", "The structure was relaxed as a metal's, since r²SCAN+rVV10 leaves it no gap."]}, "run_times": {"this_property": ["HSE06 single point with band energies, 2 runs (10 atoms, 4×4×4 k-mesh, bands at 7 k-points, spin-polarised): 7.7 to 13 min each on 16 vCPUs (Intel Xeon).", "PBEsol+U single point, 2 runs (10 atoms, 2×2×2 k-mesh, spin-polarised): 11 to 86 s each on 4 vCPUs (Intel Xeon).", "PBEsol+U search for the lowest filling of the orbitals (10 atoms, 2×2×2 k-mesh, spin-polarised, light settings): 22 s on 4 vCPUs (Intel Xeon).", "Together these used 5.8 vCPU-hours."]}}